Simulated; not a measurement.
{"formula": "C16H17NO3", "space_group": "P-1", "property": "relaxed structure and formation energy", "method": {"name": "r²SCAN+rVV10", "program": "dft", "known_error": "On molecular and organic crystals with hydrogen in our tests, none with a Hubbard U, it put 14 formation energies 0.1 eV per atom below their measured enthalpies, and made volumes 5% too small, on average. Its competing phases and elements may have used any of our builds. Put on one zero, their energies agreed within 0.13 meV per atom in nine of ten, but about one magnetic run in fifty ended in another state."}, "notes": ["The hull is built from a list of measured and predicted phases of these elements, in the same method. Most of those were relaxed by a learned potential and then loosely by DFT, which in a few left the potential's cell as it was.", "The formation energy leaves out zero-point energy, which matters with so much hydrogen, and in our tests those of compounds rich in N–H bonds lay 0.06 to 0.19 eV per atom below their measured enthalpies.", "The cohesive energy is relative to free atoms, and not to free molecules.", "An organic compound can lie far above the hull and still keep, since its bonds change only over high barriers.", "The groups are judged by their atoms' distances, and leave out bonds to metals.", "A label such as C1 counts that element's sites, in the structure's order.", "The formation energy is relative to graphite, H₂ molecules, O₂ molecules and N₂ molecules.", "Our list of phases has no other structure of this formula, so none was compared.", "In a crystal of molecules, the gap in r²SCAN+rVV10 was typically 35 to 45% narrower than by G₀W₀ in our tests."], "structure": {"cell": {"a": 5.934, "b": 9.353, "c": 11.922, "alpha": 93.5, "beta": 97.86, "gamma": 102.33}, "sites": [["C", "2i", 0.0231, 0.2508, 0.4863], ["C", "2i", 0.1025, 0.8812, 0.5971], ["C", "2i", 0.145, 0.6956, 0.4439], ["C", "2i", 0.2422, 0.4876, 0.8624], ["C", "2i", 0.3056, 0.8442, 0.6745], ["C", "2i", 0.3035, 0.3644, 0.1599], ["C", "2i", 0.3205, 0.9967, 0.8491], ["C", "2i", 0.324, 0.1768, 0.007], ["C", "2i", 0.3277, 0.7868, 0.0845], ["C", "2i", 0.3508, 0.6171, 0.9294], ["C", "2i", 0.3545, 0.6656, 0.5207], ["C", "2i", 0.3649, 0.4326, 0.7854], ["C", "2i", 0.4087, 0.4942, 0.2258], ["C", "2i", 0.4233, 0.3065, 0.0807], ["C", "2i", 0.4411, 0.1307, 0.9263], ["C", "2i", 0.4776, 0.7992, 0.6035], ["H", "2i", 0.016, 0.0819, 0.351], ["H", "2i", 0.0535, 0.5964, 0.3889], ["H", "2i", 0.1032, 0.3401, 0.4387], ["H", "2i", 0.0697, 0.429, 0.8736], ["H", "2i", 0.166, 0.2227, 0.5423], ["H", "2i", 0.1285, 0.3046, 0.1666], ["H", "2i", 0.174, 0.9733, 0.5501], ["H", "2i", 0.1503, 0.1149, 0.014], ["H", "2i", 0.2053, 0.7788, 0.387], ["H", "2i", 0.2359, 0.7518, 0.7217], ["H", "2i", 0.2834, 0.3296, 0.7346], ["H", "2i", 0.2954, 0.5733, 0.5701], ["H", "2i", 0.3149, 0.5408, 0.2851], ["H", "2i", 0.3755, 0.2249, 0.3411], ["H", "2i", 0.4212, 0.9696, 0.2475], ["H", "2i", 0.4523, 0.1085, 0.4439], ["H", "2i", 0.4776, 0.632, 0.4701], ["O", "2i", 0.1368, 0.9189, 0.8688], ["O", "2i", 0.2074, 0.812, 0.1552], ["O", "2i", 0.2327, 0.6657, 0.0083], ["N", "2i", 0.4191, 0.9672, 0.7577]], "relaxed_in": "r²SCAN+rVV10", "before_relaxation": {"source": "a measured one from the Crystallography Open Database", "space_group": "P-1", "cell": {"a": 6.087, "b": 9.529, "c": 12.021, "alpha": 93.68, "beta": 96.98, "gamma": 103.54}, "sites": [["C", "2i", 0.0153, 0.25, 0.4849], ["C", "2i", 0.106, 0.8803, 0.5998], ["C", "2i", 0.1524, 0.7021, 0.4454], ["C", "2i", 0.245, 0.4901, 0.8641], ["C", "2i", 0.3027, 0.8454, 0.6756], ["C", "2i", 0.3076, 0.3638, 0.1589], ["C", "2i", 0.319, 0.9967, 0.8501], ["C", "2i", 0.3248, 0.1767, 0.0058], ["C", "2i", 0.3312, 0.7858, 0.0851], ["C", "2i", 0.3542, 0.618, 0.9304], ["C", "2i", 0.3546, 0.6726, 0.5207], ["C", "2i", 0.3635, 0.4366, 0.787], ["C", "2i", 0.4132, 0.491, 0.2244], ["C", "2i", 0.4237, 0.3061, 0.0792], ["C", "2i", 0.4387, 0.1306, 0.9264], ["C", "2i", 0.4732, 0.8037, 0.6051], ["H", "2i", 0, 0.095, 0.3535], ["H", "2i", 0.07, 0.615, 0.3963], ["H", "2i", 0.088, 0.331, 0.4416], ["H", "2i", 0.094, 0.444, 0.8743], ["H", "2i", 0.14, 0.223, 0.535], ["H", "2i", 0.155, 0.312, 0.1631], ["H", "2i", 0.174, 0.964, 0.5573], ["H", "2i", 0.182, 0.127, 0.0132], ["H", "2i", 0.212, 0.776, 0.3963], ["H", "2i", 0.245, 0.766, 0.7149], ["H", "2i", 0.297, 0.35, 0.7442], ["H", "2i", 0.302, 0.593, 0.563], ["H", "2i", 0.332, 0.532, 0.2772], ["H", "2i", 0.399, 0.22, 0.3446], ["H", "2i", 0.444, 0.974, 0.2462], ["H", "2i", 0.457, 0.111, 0.4364], ["H", "2i", 0.465, 0.646, 0.4765], ["O", "2i", 0.1397, 0.9194, 0.871], ["O", "2i", 0.2148, 0.8113, 0.1554], ["O", "2i", 0.2364, 0.6663, 0.0099], ["N", "2i", 0.4146, 0.9679, 0.7583]]}}, "values": {"formation_energy_eV_per_atom": -0.224, "energy_above_hull_meV_per_atom": 146, "cohesive_energy_eV_per_atom": 4.99, "band_gap_eV": 2.77, "gap_is_direct": true, "least_direct_gap_eV": 2.77, "density_g_per_cm3": 1.41, "volume_Å3_per_atom": 8.62, "magnetic_order": "none", "covalent_groups_of_non_metals_per_formula_unit": {"C16H17NO3": 1}, "dimensions_of_bonding": 0, "is_polar": false, "nearest_neighbours_Å": {"H–N": 1.02, "C–H": 1.08, "C–O": 1.22, "C–C": 1.36}, "neighbours": {"C1, C2, C3, C11 and C16": "2 H at 1.09 to 1.10 Å (106 to 107° apart) and 2 C at 1.52 to 1.53 Å (C–C–C 110 to 112°)", "C4, C6, C8, C12 and C13": "1 H at 1.08 to 1.09 Å and 2 C at 1.36 to 1.42 Å (C–C–C 118 to 121°)", "C5": "1 H at 1.10 Å, 1 N at 1.45 Å and 2 C at 1.52 and 1.53 Å", "C7": "1 O at 1.23 Å, 1 N at 1.35 Å and 1 C at 1.49 Å", "C9": "2 O at 1.22 and 1.37 Å and 1 C at 1.45 Å", "C10": "1 O at 1.36 Å and 2 C at 1.39 and 1.40 Å", "C14": "3 C (1 at 1.40, 1 at 1.41 and 1 at 1.42 Å)", "C15": "3 C (1 at 1.36, 1 at 1.45 and 1 at 1.49 Å)", "H1, H2, H3, H4, H5, H6, H7, H8, H9, H10, H11, H12, H13, H14, H16 and H17": "1 C at 1.08 to 1.10 Å", "H15": "1 N at 1.02 Å, facing 1 O at 1.90 Å (N–H···O 136°)", "O1 and O2": "1 C at 1.22 to 1.23 Å", "O3": "2 C at 1.36 and 1.37 Å (123° apart)", "N": "1 H at 1.02 Å and 2 C at 1.35 and 1.45 Å (C–N–C 121°)"}, "lowest_mixture_of_other_formulas": [{"formula": "C", "share_of_atoms": 0.378}, {"formula": "CH4", "space_group": "I-43m", "share_of_atoms": 0.27, "formation_energy_eV_per_atom": -0.258, "structure_is_from": "the Materials Project"}, {"formula": "NH3·H2O", "space_group": "Pbca", "share_of_atoms": 0.189, "formation_energy_eV_per_atom": -0.675}, {"formula": "H2O", "space_group": "R-3", "share_of_atoms": 0.162, "formation_energy_eV_per_atom": -1.067, "structure_is_from": "the Materials Project"}], "energy_above_that_mixture_meV_per_atom": 146}, "measured": ["Measured at 100 K: a = 6.087 Å, b = 9.529 Å, c = 12.021 Å, α = 93.68°, β = 96.98° and γ = 103.54° (Acta Crystallographica E, 2004; COD 2204754). The relaxed volume is 4.8% smaller. In the measured cell, the relaxed fractional coordinates put every atom but H within 0.07 Å of its measured place, and every H within 0.22 Å. A measured place of H is often rough, above all where it was found with X-rays, which hardly see H and put it too near the atom that it is bonded to."], "notes_on_the_results": {"notes": ["DFT reaches this structure both by itself and after a learned potential has taken the relaxation's first steps. No distortion of lower symmetry was looked for, except any that an order of spins or orbitals brings, so the crystal may be unstable against one.", "The strongest bonds, judged by their lengths, form separate C₁₆H₁₇O₃N groups, and the shortest contact between those is H–H at 2.24 Å. Between atoms other than H it is O–O at 3.08 Å.", "No moments survive from a start with parallel spins.", "The band gap is direct, at the zone-boundary point k = (0.5, 0, −0.5). Here k is in the reciprocal axes of the conventional cell."]}, "run_times": {"relaxation_and_ground_state": ["The learned potential PET-MAD, first guess at the structure, which DFT may not use (74 atoms): 68 s on 4 vCPUs (AMD EPYC).", "r²SCAN+rVV10 single point, 2 runs (74 atoms, 16 k-points, spin-polarised): 28 to 37 s each on 16 vCPUs (Intel Xeon).", "r²SCAN+rVV10 relaxation, 4 runs (74 atoms): from 19 s (16 k-points, 2 steps) to 83 s (16 k-points, 14 steps) on 16 vCPUs (Intel Xeon), summing to 2.8 min.", "r²SCAN+rVV10 single point with band energies, 2 runs (74 atoms, 16 k-points): 17 s (bands at 15 k-points) and 32 s (bands at 53 k-points) on 16 vCPUs (Intel Xeon).", "Together these used 79 vCPU-minutes."]}}